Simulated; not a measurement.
{"formula": "RbNa2Cd2F7", "space_group": "I4/mmm", "property": "electric field gradients and quadrupole couplings", "method": {"name": "r²SCAN", "program": "dft", "known_error": "In our tests on 74 crystals, 83 quadrupole couplings of various elements lay typically 10% from the measured ones, and within 25% four times in five, though small ones can be far off."}, "notes": ["The gradients are for atoms at rest. Vzz is the tensor's principal value of largest size. A coupling is the size of eQVzz/h, for the isotope's tabulated quadrupole moment Q (Stone, IAEA, INDC(NDS)-0833, 2021). A site's number counts its element's sites in the structure's order.", "The remaining notes are on the crystal's structure and ground state.", "The gap of a halide in r²SCAN is typically 25 to 35% too narrow, by our tests."], "structure": {"cell": {"a": 4.469, "c": 18.592}, "sites": [["Rb", "2a", 0, 0, 0], ["Na", "4d", 0, 0.5, 0.25], ["Cd", "4e", 0, 0, 0.383], ["F", "2b", 0, 0, 0.5], ["F", "4e", 0, 0, 0.2638], ["F", "8g", 0, 0.5, 0.1202]], "relaxed_in": "r²SCAN", "starting_structure": "a calculated one from the Alexandria database"}, "values": {"sites": {"Rb": {"Vzz_1e21_V_per_m2": -1.47, "asymmetry": 0.0, "isotope": "87Rb", "quadrupole_coupling_size_MHz": 4.74, "highest_NQR_line_MHz": 2.37}, "Na": {"Vzz_1e21_V_per_m2": 0.75, "asymmetry": 0.0, "Vzz_axis": "along c (towards a neighbouring F)", "isotope": "23Na", "quadrupole_coupling_size_MHz": 1.87, "highest_NQR_line_MHz": 0.937}, "Cd": {"Vzz_1e21_V_per_m2": -1.71, "asymmetry": 0.0}, "F1": {"Vzz_1e21_V_per_m2": 8.37, "asymmetry": 0.0}, "F2": {"Vzz_1e21_V_per_m2": 3.52, "asymmetry": 0.0}, "F3": {"Vzz_1e21_V_per_m2": 8.12, "asymmetry": 0.25}}}, "ground_state": {"method": "r²SCAN", "program": "dft", "energy_above_hull_meV_per_atom": 26, "magnetic_order": "none"}, "run_times": {"this_property": ["r²SCAN single point with electric field gradients (12 atoms, 243 k-points): 7 s on 4 vCPUs (Intel Xeon)."]}}